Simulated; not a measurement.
{"series": "dissociative adsorption, as the site changes (reaction: SiF₄(g) → SiF₃* + F*; crystal: 4H-SiC; face: (000-1) with bilayer steps; cover of the other sites: H)", "what_changes": "the site", "about": "These values are gathered from the members' own records, and the series may have further members that aren't given here. A pair of members is compared in the methods that have both. The methods disagree on it if two put it in opposite orders, each by more than any stated margin, and it's otherwise too close to tell if one is within that margin. Signs are counted likewise. A percentage is null where the mean size is within the margin. Agreement between methods doesn't show that they're right.", "quantities": [{"quantity": "the largest rise on the whole way from the reactants to the products, any desorption included, in eV", "methods_and_checks": ["Plane-wave PAW DFT on slabs in the DFT code, with no zero-point terms. A learned potential proposed the structures, r²SCAN+rVV10 converged them, and any other method is a single point on those. This sort of step missed our check against measurements. Against 3 measured activation energies of hydrides' and HCl's sticking on Si(001) and Ge(001), with zero-point terms added and the lowest of our mechanisms for each, r²SCAN+rVV10 was off by 0.33 eV on average (98% of their mean size), and too low in each. On the same structures the error was 0.26 eV (77%) in HSE06-D3(BJ), 0.21 eV (62%) in rev-vdW-DF2, 0.19 eV (57%) in RPBE. An apparent activation energy of sticking is only a rough measure of the saddle's energy from the gas. RPBE has no dispersion term, so can put a state that dispersion binds, as it does a large adsorbed molecule, far too high. The methods' agreement is therefore also counted without it."], "members": [{"member": "at an atom of a step's edge and a top atom bonded to it (bare Si and bare C)", "note": "No saddle was found.", "r²SCAN+rVV10": 0.0}, {"member": "at an atom of a step's edge and the lower terrace's nearest (bare Si and bare C)", "note": "Its value was withheld."}, {"member": "at two neighbouring atoms of a step's edge (bare Si and bare Si)", "note": "Its own record lists a doubt. The program warned of one of its states in rev-vdW-DF2 and RPBE.", "r²SCAN+rVV10": 0.29, "HSE06-D3(BJ)": 0.31, "rev-vdW-DF2": 0.09, "RPBE": 0.41}]}, {"quantity": "the reaction energy, in eV", "methods_and_checks": ["Plane-wave PAW DFT on slabs in the DFT code, with no zero-point terms. A learned potential proposed the structures, r²SCAN+rVV10 converged them, and any other method is a single point on those. This sort of step missed our check against measurements. Against 3 measured activation energies of hydrides' and HCl's sticking on Si(001) and Ge(001), with zero-point terms added and the lowest of our mechanisms for each, r²SCAN+rVV10 was off by 0.33 eV on average (98% of their mean size), and too low in each. On the same structures the error was 0.26 eV (77%) in HSE06-D3(BJ), 0.21 eV (62%) in rev-vdW-DF2, 0.19 eV (57%) in RPBE. An apparent activation energy of sticking is only a rough measure of the saddle's energy from the gas. RPBE has no dispersion term, so can put a state that dispersion binds, as it does a large adsorbed molecule, far too high. The methods' agreement is therefore also counted without it."], "members": [{"member": "at an atom of a step's edge and a top atom bonded to it (bare Si and bare C)", "r²SCAN+rVV10": -3.53, "HSE06-D3(BJ)": -3.61, "rev-vdW-DF2": -3.29, "RPBE": -2.53, "ωB97M-V": -3.65}, {"member": "at an atom of a step's edge and the lower terrace's nearest (bare Si and bare C)", "note": "Its own record lists a doubt. Its reaction energy is for the product in which SiF₃ goes to the C atom and F to the Si atom, and its other values are for a path on which SiF₃ goes to the Si atom and F to the C atom.", "r²SCAN+rVV10": -2.85, "HSE06-D3(BJ)": -3.07, "rev-vdW-DF2": -2.67, "RPBE": -1.49}, {"member": "at two neighbouring atoms of a step's edge (bare Si and bare Si)", "note": "Its own record lists a doubt. The program warned of one of its states in RPBE.", "r²SCAN+rVV10": -3.1, "HSE06-D3(BJ)": -3.33, "rev-vdW-DF2": -3.08, "RPBE": -2.32}], "agreement": {"margin": 0.03, "all methods but RPBE": {"on_each_member's_sign": {"agree": 3, "disagree": 0}, "on_each_pair's_order": {"agree": 3, "disagree": 0}}, "all methods": {"on_each_member's_sign": {"agree": 3, "disagree": 0}, "on_each_pair's_order": {"agree": 3, "disagree": 0}}, "HSE06-D3(BJ) against r²SCAN+rVV10": {"on_each_member's_sign": {"agree": 3, "disagree": 0}, "on_each_pair's_order": {"agree": 3, "disagree": 0}, "mean_difference": -0.177, "mean_absolute_difference_as_percent_of_the_mean_size": 5.6, "mean_absolute_difference_in_changes_between_members_as_percent_of_their_mean_size": 22.1}, "rev-vdW-DF2 against r²SCAN+rVV10": {"on_each_member's_sign": {"agree": 3, "disagree": 0}, "on_each_pair's_order": {"agree": 3, "disagree": 0}, "mean_difference": 0.147, "mean_absolute_difference_as_percent_of_the_mean_size": 4.6, "mean_absolute_difference_in_changes_between_members_as_percent_of_their_mean_size": 32.4}, "RPBE against r²SCAN+rVV10": {"on_each_member's_sign": {"agree": 3, "disagree": 0}, "on_each_pair's_order": {"agree": 3, "disagree": 0}, "mean_difference": 1.05, "mean_absolute_difference_as_percent_of_the_mean_size": 33.1, "mean_absolute_difference_in_changes_between_members_as_percent_of_their_mean_size": 85.3}}}, {"quantity": "the adsorption energy, in eV", "methods_and_checks": ["Plane-wave PAW DFT on slabs in the DFT code, with no zero-point terms. A learned potential proposed the structures, r²SCAN+rVV10 converged them, and any other method is a single point on those. This sort of step missed our check against measurements. Against 3 measured activation energies of hydrides' and HCl's sticking on Si(001) and Ge(001), with zero-point terms added and the lowest of our mechanisms for each, r²SCAN+rVV10 was off by 0.33 eV on average (98% of their mean size), and too low in each. On the same structures the error was 0.26 eV (77%) in HSE06-D3(BJ), 0.21 eV (62%) in rev-vdW-DF2, 0.19 eV (57%) in RPBE. An apparent activation energy of sticking is only a rough measure of the saddle's energy from the gas. RPBE has no dispersion term, so can put a state that dispersion binds, as it does a large adsorbed molecule, far too high. The methods' agreement is therefore also counted without it."], "members": [{"member": "at an atom of a step's edge and the lower terrace's nearest (bare Si and bare C)", "note": "Its own record lists a doubt. Its reaction energy is for the product in which SiF₃ goes to the C atom and F to the Si atom, and its other values are for a path on which SiF₃ goes to the Si atom and F to the C atom.", "r²SCAN+rVV10": -0.32, "HSE06-D3(BJ)": -0.37, "rev-vdW-DF2": -0.27, "RPBE": 0.11}, {"member": "at two neighbouring atoms of a step's edge (bare Si and bare Si)", "note": "Its own record lists a doubt. The program warned of one of its states in rev-vdW-DF2 and RPBE.", "r²SCAN+rVV10": -0.3, "HSE06-D3(BJ)": -0.34, "rev-vdW-DF2": -0.26, "RPBE": 0.08}], "agreement": {"margin": 0.03, "all methods but RPBE": {"on_each_member's_sign": {"agree": 2, "disagree": 0}, "on_each_pair's_order": {"agree": 0, "disagree": 0, "too_close_to_tell": 1}}, "all methods": {"on_each_member's_sign": {"agree": 0, "disagree": 2}, "on_each_pair's_order": {"agree": 0, "disagree": 0, "too_close_to_tell": 1}}, "HSE06-D3(BJ) against r²SCAN+rVV10": {"on_each_member's_sign": {"agree": 2, "disagree": 0}, "on_each_pair's_order": {"agree": 0, "disagree": 0, "too_close_to_tell": 1}, "mean_difference": -0.045, "mean_absolute_difference_as_percent_of_the_mean_size": 14.5, "mean_absolute_difference_in_changes_between_members_as_percent_of_their_mean_size": null}, "rev-vdW-DF2 against r²SCAN+rVV10": {"on_each_member's_sign": {"agree": 2, "disagree": 0}, "on_each_pair's_order": {"agree": 0, "disagree": 0, "too_close_to_tell": 1}, "mean_difference": 0.045, "mean_absolute_difference_as_percent_of_the_mean_size": 14.5, "mean_absolute_difference_in_changes_between_members_as_percent_of_their_mean_size": null}, "RPBE against r²SCAN+rVV10": {"on_each_member's_sign": {"agree": 0, "disagree": 2}, "on_each_pair's_order": {"agree": 0, "disagree": 0, "too_close_to_tell": 1}, "mean_difference": 0.405, "mean_absolute_difference_as_percent_of_the_mean_size": 130.6, "mean_absolute_difference_in_changes_between_members_as_percent_of_their_mean_size": null}}}]}